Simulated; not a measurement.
{"conductor": "Cu (fcc)", "space_group": "Fm-3m (225)", "shape": "a free-standing (110) film", "atoms_in_the_bare_cut's_repeat": "Cu14", "nominal_thickness_nm_at_r²SCAN's_lattice": 1.77, "series": ["The (110) films of Cu (fcc)", "Conductors' bare films of about 1.8 nm in thickness"], "about": "The ballistic conductance counts the channels that are open along the current, with the atoms at rest. It's the most that this perfect periodic structure could pass, with ideal contacts, and isn't a resistivity: a real line conducts far less once it's longer than a mean free path, and roughness can scatter its surface's states most.", "method": "Plane-wave PAW DFT in VASP, in r²SCAN, PBEsol and RPBE, at 450 eV, with the datasets Cu, about 15 Å of vacuum and no dipole correction. The structure is r²SCAN's, and in PBEsol and RPBE it's scaled evenly to that method's own bulk volume, without being relaxed again. The self-consistent run, which gives the work function, has a Gaussian smearing of 0.06 eV, and k-points that span 96 Å or more. In its fixed potential we took the bands and their slopes at 1826 k-points in r²SCAN, on a mesh that is 3 times as fine near the Fermi level. Our own script then continued each level linearly across its cell of that mesh, found the chemical potential at 300 K, and averaged the number of open channels over the electrons' energies. The bulk's values are calculated likewise, along the same direction. The nominal thickness is that of a layer that holds the conductor's atoms at the bulk's mean volume for an atom. The excess energy is at 0 K, over as much of the bulk crystal as its atoms make. 1 fΩ m² is 10⁻¹⁵ Ω m², and one quantum is 77.5 µS.", "structure_found_by": "It's a flat cut through the crystal. It keeps r²SCAN's bulk lattice along its plane, in the shortest repeat. PBEsol relaxed all its atoms, both as cut and from a shaken start with no symmetry. The shaken one ended no lower, to within 6 meV, so r²SCAN then relaxed the other. Longer repeats and other packings weren't searched, so it needn't be the lowest form, and a real film might reconstruct or break up. r²SCAN's relaxation has 0.1 eV of smearing, and k-points that span 40 Å or more. With those it also tried a start with parallel moments and one with mixed signs. No moment of 0.1 μB stayed that lowers the cell by 3 meV, so the final runs start with no spin.", "tests": "Our sums gave free electrons' exact conductance within 1% in one, two and three dimensions, but they can miscount at a node or a small gap, usually upwards, unless the mesh there is very fine. Several metals' bulk conductances are within about 1% of those that a second code, our DFT code, gave by another method, and CoSi's and CuAl2's within 3%. A finer mesh moved most tested bulks' by at most about 1%. In seven films, of Cu, Ru, Mo, NiAl, MoP, CoSi and NbAs, a cutoff of 600 eV, 5 Å more vacuum, denser k-points or a finer mesh for the bands moved r²SCAN's conductance by at most 1.1%, its excess energy by 0.4% and its work function by 0.03 eV (0.7%). ", "lab_check": "The conductance hasn't been checked against measurements. The work functions missed our check, on 24 clean faces of ten elements, in films of 1.5 nm or more, against Derry, Kern and Worth's recommended values (as arXiv:1902.07811 quotes them). On average r²SCAN's were 0.28 eV (5.9%) off, PBEsol's 0.20 eV (4.2%) and RPBE's 0.41 eV (8.7%), mostly too low, where our mark was 5%. Their changes between faces were 38 to 43% off, against a mark of 35%, though about 89% had the right sign.", "results": {"r²SCAN": {"ballistic_conductance_along": {"[1-10]": {"in_quanta_of_2e2_over_h_per_nm_of_width": 27.8, "per_area_of_the_cross_section_per_fOhm_m2": 1.22, "the_bulk's_per_fOhm_m2": 1.17, "over_the_bulk's": 1.03, "quanta_with_the_chemical_potential_shifted_by_eV": {"-0.2": 26.5, "-0.1": 27.3, "+0.1": 27.7, "+0.2": 27.0}, "conductivity_over_the_bulk's_if_all_states_had_one_lifetime": 0.981}, "[001]": {"in_quanta_of_2e2_over_h_per_nm_of_width": 22.0, "per_area_of_the_cross_section_per_fOhm_m2": 0.964, "the_bulk's_per_fOhm_m2": 1.11, "over_the_bulk's": 0.871, "quanta_with_the_chemical_potential_shifted_by_eV": {"-0.2": 21.4, "-0.1": 21.8, "+0.1": 22.2, "+0.2": 22.2}, "conductivity_over_the_bulk's_if_all_states_had_one_lifetime": 0.773}}, "density_of_states_at_the_chemical_potential_per_eV_and_atom_of_the_conductor": 0.289, "the_bulk's_density_of_states": 0.282, "work_function_eV": 4.43, "excess_energy_eV_per_atom": 0.145, "excess_energy_per_nominal_surface_J_m2": 1.8}, "PBEsol": {"lengths_scaled_by": 0.9966, "ballistic_conductance_along": {"[1-10]": {"in_quanta_of_2e2_over_h_per_nm_of_width": 27.9, "per_area_of_the_cross_section_per_fOhm_m2": 1.22, "the_bulk's_per_fOhm_m2": 1.18, "over_the_bulk's": 1.03, "quanta_with_the_chemical_potential_shifted_by_eV": {"-0.2": 26.6, "-0.1": 27.2, "+0.1": 27.7, "+0.2": 27.1}, "conductivity_over_the_bulk's_if_all_states_had_one_lifetime": 0.976}, "[001]": {"in_quanta_of_2e2_over_h_per_nm_of_width": 22.1, "per_area_of_the_cross_section_per_fOhm_m2": 0.971, "the_bulk's_per_fOhm_m2": 1.12, "over_the_bulk's": 0.869, "quanta_with_the_chemical_potential_shifted_by_eV": {"-0.2": 21.5, "-0.1": 21.8, "+0.1": 22.3, "+0.2": 22.3}, "conductivity_over_the_bulk's_if_all_states_had_one_lifetime": 0.771}}, "density_of_states_at_the_chemical_potential_per_eV_and_atom_of_the_conductor": 0.304, "the_bulk's_density_of_states": 0.295, "work_function_eV": 4.54, "excess_energy_eV_per_atom": 0.151, "excess_energy_per_nominal_surface_J_m2": 1.88}, "RPBE": {"lengths_scaled_by": 1.0272, "ballistic_conductance_along": {"[1-10]": {"in_quanta_of_2e2_over_h_per_nm_of_width": 27.1, "per_area_of_the_cross_section_per_fOhm_m2": 1.16, "the_bulk's_per_fOhm_m2": 1.12, "over_the_bulk's": 1.03, "quanta_with_the_chemical_potential_shifted_by_eV": {"-0.2": 25.6, "-0.1": 26.5, "+0.1": 27.3, "+0.2": 27.2}, "conductivity_over_the_bulk's_if_all_states_had_one_lifetime": 0.987}, "[001]": {"in_quanta_of_2e2_over_h_per_nm_of_width": 21.3, "per_area_of_the_cross_section_per_fOhm_m2": 0.907, "the_bulk's_per_fOhm_m2": 1.05, "over_the_bulk's": 0.863, "quanta_with_the_chemical_potential_shifted_by_eV": {"-0.2": 20.6, "-0.1": 21.0, "+0.1": 21.5, "+0.2": 21.7}, "conductivity_over_the_bulk's_if_all_states_had_one_lifetime": 0.754}}, "density_of_states_at_the_chemical_potential_per_eV_and_atom_of_the_conductor": 0.317, "the_bulk's_density_of_states": 0.309, "work_function_eV": 4.23, "excess_energy_eV_per_atom": 0.11, "excess_energy_per_nominal_surface_J_m2": 1.29}}, "agreement_on_the_conductance_per_area": {"[1-10]": {"range_across_methods_as_percent_of_their_mean": 6, "it_is": "within 3% of the bulk's in at least one method"}, "[001]": {"range_across_methods_as_percent_of_their_mean": 7, "it_is": "below the bulk's in every method"}}, "inside_the_film": {"about": "In r²SCAN. The shares of the conductance along [1-10] weigh each state by its projections on the atoms' spheres, which favour d orbitals.", "layers": 14, "spacings_of_the_top_layers_in_the_bulk_and_here_A": [[1.264, 1.141], [1.264, 1.322], [1.264, 1.251]], "percent_of_the_conductance_by_layer_from_the_top": [["Cu", 6.9], ["Cu", 7.2], ["Cu", 7.1], ["Cu", 7.0], ["Cu", 7.5], ["Cu", 7.1], ["Cu", 7.3], ["Cu", 7.3], ["Cu", 7.1], ["Cu", 7.5], ["Cu", 7.0], ["Cu", 7.1], ["Cu", 7.2], ["Cu", 6.9]]}, "structure_in_r²SCAN": {"repeat_A": [[2.5284, 0.0, 0.0], [0.0, 3.5756, 0.0]], "currents'_directions": {"[1-10]": [1.0, 0.0, 0.0], "[001]": [0.0, 1.0, 0.0]}, "atoms_A": [["Cu", 1.264, 1.788, 7.53], ["Cu", 0.0, 0.0, 8.671], ["Cu", 1.264, 1.788, 9.993], ["Cu", 0.0, 0.0, 11.243], ["Cu", 1.264, 1.788, 12.524], ["Cu", 0.0, 0.0, 13.787], ["Cu", 1.264, 1.788, 15.068], ["Cu", 0.0, 0.0, 16.332], ["Cu", 1.264, 1.788, 17.613], ["Cu", 0.0, 0.0, 18.876], ["Cu", 1.264, 1.788, 20.157], ["Cu", 0.0, 0.0, 21.407], ["Cu", 1.264, 1.788, 22.729], ["Cu", 0.0, 0.0, 23.87]]}, "run_times": ["r²SCAN relaxation of a bulk crystal, in VASP (1 atoms): 18 s on 16 vCPUs (AMD EPYC).", "r²SCAN bands of a bulk crystal, in VASP (1 atoms): 175 s on 16 vCPUs (AMD EPYC).", "PBEsol relaxation of a bulk crystal, in VASP, 2 runs (1 atoms): 5 to 10 s each on 16 vCPUs (AMD EPYC).", "PBEsol bands of a bulk crystal, in VASP (1 atoms): 83 s on 16 vCPUs (AMD EPYC).", "RPBE relaxation of a bulk crystal, in VASP, 2 runs (1 atoms): 6 to 14 s each on 16 vCPUs (AMD EPYC).", "RPBE bands of a bulk crystal, in VASP (1 atoms): 78 s on 16 vCPUs (AMD EPYC).", "PBEsol relaxation of a film, in VASP, 2 runs (14 atoms): 380 to 896 s each on 16 vCPUs (AMD EPYC).", "r²SCAN relaxation of a film, in VASP (14 atoms): 1,280 s on 16 vCPUs (AMD EPYC).", "r²SCAN single point of a film, in VASP, 2 runs (14 atoms): 804 to 921 s each on 16 vCPUs (AMD EPYC, Intel Xeon).", "r²SCAN bands of a film, in VASP (14 atoms): 11,522 s on 16 vCPUs (Intel Xeon).", "r²SCAN single point of a bulk crystal, in VASP (1 atoms): 209 s on 16 vCPUs (AMD EPYC).", "PBEsol bands of a film, in VASP (14 atoms): 7,220 s on 16 vCPUs (AMD EPYC).", "PBEsol single point of a bulk crystal, in VASP (1 atoms): 167 s on 16 vCPUs (AMD EPYC).", "RPBE bands of a film, in VASP (14 atoms): 6,820 s on 16 vCPUs (AMD EPYC).", "RPBE single point of a bulk crystal, in VASP (1 atoms): 144 s on 16 vCPUs (AMD EPYC)."]}